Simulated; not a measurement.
{"formula": "Ba2Cd2As2O", "space_group": "P6_3/mmc", "property": "spin–orbit splittings at the band edges", "method": {"name": "r²SCAN with spin–orbit coupling", "program": "dft", "known_error": "In our tests on 11 semiconductors with no atom heavier than tellurium, r²SCAN's split-off energies were typically 5% under the measured ones (in Carrier and Wei, arXiv:cond-mat/0403409), while its gaps are usually too narrow, and its spin splittings have had only one test against measurement (Sakano et al., arXiv:1205.3005)."}, "notes": ["The bands, and so the gap, were made self-consistent with spin–orbit coupling, with no atom moved.", "The crystal has an inversion, which with time reversal keeps every level twofold, so no band's spins are split.", "The remaining notes are on the crystal's structure and ground state.", "The gap of an oxide of Zn, Cd, In or tetravalent Sn in r²SCAN+rVV10 is often half the real one."], "values": {"r²SCAN_gap_without_the_coupling_eV": 0.76, "r²SCAN_gap_with_the_coupling_eV": 0.67, "valence_top_at": "Γ", "conduction_bottom_at": "Γ", "valence_spin_splitting_meV": 0, "valence_spin_splitting_coefficient_α_eV_Å": 0, "conduction_spin_splitting_meV": 0, "conduction_spin_splitting_coefficient_α_eV_Å": 0}, "structure": {"cell": {"a": 4.52, "c": 20.151}, "sites": [["Ba", "2a", 0, 0, 0], ["Ba", "2b", 0, 0, 0.25], ["Cd", "4f", "1/3", "2/3", 0.1367], ["As", "4f", "1/3", "2/3", 0.6035], ["O", "2c", "1/3", "2/3", 0.25]], "relaxed_in": "r²SCAN+rVV10", "starting_structure": "a calculated one from the Open Quantum Materials Database"}, "ground_state": {"method": "r²SCAN+rVV10", "program": "dft", "energy_above_hull_meV_per_atom": 0, "magnetic_order": "none"}, "notes_on_the_results": {"notes": ["Without the coupling, neither edge is a threefold level that lies clear of the other bands, so no split-off energy is given."]}, "run_times": {"this_property": ["r²SCAN single point, 2 runs (14 atoms): 11 s (50 k-points) and 19 s (128 k-points) on 4 vCPUs (Intel Xeon).", "r²SCAN single point with band energies (14 atoms, 98 k-points, bands at 52 k-points): 18 s on 16 vCPUs (Intel Xeon).", "r²SCAN single point with band energies (14 atoms, 98 k-points, bands at 3 k-points): 15 s on 4 vCPUs (Intel Xeon).", "r²SCAN+SOC single point with band energies (14 atoms, 72 k-points, with a search for the band edges over many further k-points): 19 s on 16 vCPUs (Intel Xeon).", "Together these used 13 vCPU-minutes."]}}